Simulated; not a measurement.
{"series": "H₂S splitting across the bonds of hydrogenated amorphous silicon carbonitride (SiCN:H) with 39% H", "what_changes": "the bond", "about": "These values are gathered from the members' own records, and the series may have further members that aren't given here. A pair of members is compared in the methods that have both. The methods disagree on it if two put it in opposite orders, each by more than any stated margin, and it's otherwise too close to tell if one is within that margin. Signs are counted likewise. A percentage is null where the mean size is within the margin. Agreement between methods doesn't show that they're right.", "quantities": [{"quantity": "the lowest top over the free gas, in eV", "methods_and_checks": ["Plane-wave PAW DFT in VASP 6.6.1, at Γ, in periodic amorphous cells with no surface, which a learned potential quenched or annealed and DFT relaxed. The learned potential PET-MAD searched the bonds, and r²SCAN+rVV10 repeated a few. The other methods are single points at its structures. A molecule H–Y splits across a bond M–X, to give M–Y and X–H. It reacts, with no second one to help it, and energies have no zero-point term. A top is a path's highest saddle, and its barrier counts from the lowest minimum found before it, inside the film. A lowest value is among the few bonds that DFT repeated, and a typical one is a mean over about three near the potential's median. Energies over the free gas include the strain of making room in a cell of fixed volume, which a surface would spare, and which can outweigh the bonds' own energies in a dense film or for a large molecule. At a metal, Y usually ends among several cations, of which M is only one and needn't be the nearest, so a film's different bonds can give much the same products. In a silicate X may have no second Si, so that the reaction there cuts no bridge between two Si. These reactions missed our thin check against measurements: the lowest energies of reaction were about 1.1 eV (530%) too low, the measured ones lay between our lowest and typical ones, and one of three orders was wrong. In small molecules all four functionals put such tops about 0.2 eV (15%) under CCSD(T)'s, so their agreement doesn't bound the error. A typical value is also unsure by about 0.2 eV (11 to 27%), from the choice of bonds. In films with a metal, a harder search moved values by up to 0.4 eV (about half their size), and a large molecule's typical ones by far more."], "members": [{"member": "Si–C", "note": "The path's stretches weren't all joined by saddles' own descents, so it may have a further hump.", "r²SCAN+rVV10": 0.63, "r²SCAN": 0.94, "rev-vdW-DF2": 0.61, "PBE0-D3(BJ)": 0.6}, {"member": "Si–CH₃", "note": "The path's stretches weren't all joined by saddles' own descents, so it may have a further hump.", "r²SCAN+rVV10": 1.3, "r²SCAN": 1.63, "rev-vdW-DF2": 1.25, "PBE0-D3(BJ)": 1.32}, {"member": "Si–H", "r²SCAN+rVV10": 1.33, "r²SCAN": 1.64, "rev-vdW-DF2": 1.31, "PBE0-D3(BJ)": 1.34}, {"member": "Si–N", "note": "Of the 6 bonds studied, the molecule gives products that would hardly last at 1. M and X stay bonded. The path's stretches weren't all joined by saddles' own descents, so it may have a further hump.", "r²SCAN+rVV10": 0.13, "r²SCAN": 0.44, "rev-vdW-DF2": 0.11, "PBE0-D3(BJ)": 0.06}], "agreement": {"margin": 0.1, "all methods": {"on_each_member's_sign": {"agree": 3, "disagree": 0, "too_close_to_tell": 1}, "on_each_pair's_order": {"agree": 5, "disagree": 0, "too_close_to_tell": 1}}, "r²SCAN against r²SCAN+rVV10": {"on_each_member's_sign": {"agree": 4, "disagree": 0}, "on_each_pair's_order": {"agree": 5, "disagree": 0, "too_close_to_tell": 1}, "mean_difference": 0.315, "mean_absolute_difference_as_percent_of_the_mean_size": 37.2, "mean_absolute_difference_in_changes_between_members_as_percent_of_their_mean_size": 1.4}, "rev-vdW-DF2 against r²SCAN+rVV10": {"on_each_member's_sign": {"agree": 4, "disagree": 0}, "on_each_pair's_order": {"agree": 5, "disagree": 0, "too_close_to_tell": 1}, "mean_difference": -0.0275, "mean_absolute_difference_as_percent_of_the_mean_size": 3.2, "mean_absolute_difference_in_changes_between_members_as_percent_of_their_mean_size": 2.1}, "PBE0-D3(BJ) against r²SCAN+rVV10": {"on_each_member's_sign": {"agree": 3, "disagree": 0, "too_close_to_tell": 1}, "on_each_pair's_order": {"agree": 5, "disagree": 0, "too_close_to_tell": 1}, "mean_difference": -0.0175, "mean_absolute_difference_as_percent_of_the_mean_size": 3.8, "mean_absolute_difference_in_changes_between_members_as_percent_of_their_mean_size": 7.3}}}, {"quantity": "the barrier at the bond with the lowest top, in eV", "methods_and_checks": ["Plane-wave PAW DFT in VASP 6.6.1, at Γ, in periodic amorphous cells with no surface, which a learned potential quenched or annealed and DFT relaxed. The learned potential PET-MAD searched the bonds, and r²SCAN+rVV10 repeated a few. The other methods are single points at its structures. A molecule H–Y splits across a bond M–X, to give M–Y and X–H. It reacts, with no second one to help it, and energies have no zero-point term. A top is a path's highest saddle, and its barrier counts from the lowest minimum found before it, inside the film. A lowest value is among the few bonds that DFT repeated, and a typical one is a mean over about three near the potential's median. Energies over the free gas include the strain of making room in a cell of fixed volume, which a surface would spare, and which can outweigh the bonds' own energies in a dense film or for a large molecule. At a metal, Y usually ends among several cations, of which M is only one and needn't be the nearest, so a film's different bonds can give much the same products. In a silicate X may have no second Si, so that the reaction there cuts no bridge between two Si. These reactions missed our thin check against measurements: the lowest energies of reaction were about 1.1 eV (530%) too low, the measured ones lay between our lowest and typical ones, and one of three orders was wrong. In small molecules all four functionals put such tops about 0.2 eV (15%) under CCSD(T)'s, so their agreement doesn't bound the error. A typical value is also unsure by about 0.2 eV (11 to 27%), from the choice of bonds. In films with a metal, a harder search moved values by up to 0.4 eV (about half their size), and a large molecule's typical ones by far more."], "members": [{"member": "Si–C", "note": "The path's stretches weren't all joined by saddles' own descents, so it may have a further hump.", "r²SCAN+rVV10": 1.1, "r²SCAN": 1.12, "rev-vdW-DF2": 1.09, "PBE0-D3(BJ)": 1.12}, {"member": "Si–CH₃", "note": "The path's stretches weren't all joined by saddles' own descents, so it may have a further hump.", "r²SCAN+rVV10": 1.6, "r²SCAN": 1.61, "rev-vdW-DF2": 1.54, "PBE0-D3(BJ)": 1.67}, {"member": "Si–H", "r²SCAN+rVV10": 1.77, "r²SCAN": 1.81, "rev-vdW-DF2": 1.74, "PBE0-D3(BJ)": 1.8}, {"member": "Si–N", "note": "Of the 6 bonds studied, the molecule gives products that would hardly last at 1. M and X stay bonded. The path's stretches weren't all joined by saddles' own descents, so it may have a further hump.", "r²SCAN+rVV10": 0.61, "r²SCAN": 0.65, "rev-vdW-DF2": 0.61, "PBE0-D3(BJ)": 0.59}], "agreement": {"margin": 0.1, "all methods": {"on_each_member's_sign": {"agree": 4, "disagree": 0}, "on_each_pair's_order": {"agree": 6, "disagree": 0}}, "r²SCAN against r²SCAN+rVV10": {"on_each_member's_sign": {"agree": 4, "disagree": 0}, "on_each_pair's_order": {"agree": 6, "disagree": 0}, "mean_difference": 0.0275, "mean_absolute_difference_as_percent_of_the_mean_size": 2.2, "mean_absolute_difference_in_changes_between_members_as_percent_of_their_mean_size": 2.8}, "rev-vdW-DF2 against r²SCAN+rVV10": {"on_each_member's_sign": {"agree": 4, "disagree": 0}, "on_each_pair's_order": {"agree": 6, "disagree": 0}, "mean_difference": -0.025, "mean_absolute_difference_as_percent_of_the_mean_size": 2.0, "mean_absolute_difference_in_changes_between_members_as_percent_of_their_mean_size": 5.0}, "PBE0-D3(BJ) against r²SCAN+rVV10": {"on_each_member's_sign": {"agree": 4, "disagree": 0}, "on_each_pair's_order": {"agree": 6, "disagree": 0}, "mean_difference": 0.025, "mean_absolute_difference_as_percent_of_the_mean_size": 2.8, "mean_absolute_difference_in_changes_between_members_as_percent_of_their_mean_size": 7.0}}}, {"quantity": "the lowest energy of reaction, in eV", "methods_and_checks": ["Plane-wave PAW DFT in VASP 6.6.1, at Γ, in periodic amorphous cells with no surface, which a learned potential quenched or annealed and DFT relaxed. The learned potential PET-MAD searched the bonds, and r²SCAN+rVV10 repeated a few. The other methods are single points at its structures. A molecule H–Y splits across a bond M–X, to give M–Y and X–H. It reacts, with no second one to help it, and energies have no zero-point term. A top is a path's highest saddle, and its barrier counts from the lowest minimum found before it, inside the film. A lowest value is among the few bonds that DFT repeated, and a typical one is a mean over about three near the potential's median. Energies over the free gas include the strain of making room in a cell of fixed volume, which a surface would spare, and which can outweigh the bonds' own energies in a dense film or for a large molecule. At a metal, Y usually ends among several cations, of which M is only one and needn't be the nearest, so a film's different bonds can give much the same products. In a silicate X may have no second Si, so that the reaction there cuts no bridge between two Si. These reactions missed our thin check against measurements: the lowest energies of reaction were about 1.1 eV (530%) too low, the measured ones lay between our lowest and typical ones, and one of three orders was wrong. In small molecules all four functionals put such tops about 0.2 eV (15%) under CCSD(T)'s, so their agreement doesn't bound the error. A typical value is also unsure by about 0.2 eV (11 to 27%), from the choice of bonds. In films with a metal, a harder search moved values by up to 0.4 eV (about half their size), and a large molecule's typical ones by far more."], "members": [{"member": "Si–C", "r²SCAN+rVV10": -1.71, "r²SCAN": -1.42, "rev-vdW-DF2": -1.59, "PBE0-D3(BJ)": -1.75}, {"member": "Si–CH₃", "r²SCAN+rVV10": -1.04, "r²SCAN": -1.0, "rev-vdW-DF2": -1.03, "PBE0-D3(BJ)": -1.07}, {"member": "Si–H", "r²SCAN+rVV10": -0.83, "r²SCAN": -0.59, "rev-vdW-DF2": -0.83, "PBE0-D3(BJ)": -0.86}, {"member": "Si–N", "r²SCAN+rVV10": -1.25, "r²SCAN": -0.96, "rev-vdW-DF2": -1.05, "PBE0-D3(BJ)": -1.31}], "agreement": {"margin": 0.1, "all methods": {"on_each_member's_sign": {"agree": 4, "disagree": 0}, "on_each_pair's_order": {"agree": 5, "disagree": 0, "too_close_to_tell": 1}}, "r²SCAN against r²SCAN+rVV10": {"on_each_member's_sign": {"agree": 4, "disagree": 0}, "on_each_pair's_order": {"agree": 5, "disagree": 0, "too_close_to_tell": 1}, "mean_difference": 0.215, "mean_absolute_difference_as_percent_of_the_mean_size": 17.8, "mean_absolute_difference_in_changes_between_members_as_percent_of_their_mean_size": 28.1}, "rev-vdW-DF2 against r²SCAN+rVV10": {"on_each_member's_sign": {"agree": 4, "disagree": 0}, "on_each_pair's_order": {"agree": 5, "disagree": 0, "too_close_to_tell": 1}, "mean_difference": 0.0825, "mean_absolute_difference_as_percent_of_the_mean_size": 6.8, "mean_absolute_difference_in_changes_between_members_as_percent_of_their_mean_size": 24.9}, "PBE0-D3(BJ) against r²SCAN+rVV10": {"on_each_member's_sign": {"agree": 4, "disagree": 0}, "on_each_pair's_order": {"agree": 6, "disagree": 0}, "mean_difference": -0.04, "mean_absolute_difference_as_percent_of_the_mean_size": 3.3, "mean_absolute_difference_in_changes_between_members_as_percent_of_their_mean_size": 3.5}}}, {"quantity": "a typical top over the free gas, in eV", "methods_and_checks": ["Plane-wave PAW DFT in VASP 6.6.1, at Γ, in periodic amorphous cells with no surface, which a learned potential quenched or annealed and DFT relaxed. The learned potential PET-MAD searched the bonds, and r²SCAN+rVV10 repeated a few. The other methods are single points at its structures. A molecule H–Y splits across a bond M–X, to give M–Y and X–H. It reacts, with no second one to help it, and energies have no zero-point term. A top is a path's highest saddle, and its barrier counts from the lowest minimum found before it, inside the film. A lowest value is among the few bonds that DFT repeated, and a typical one is a mean over about three near the potential's median. Energies over the free gas include the strain of making room in a cell of fixed volume, which a surface would spare, and which can outweigh the bonds' own energies in a dense film or for a large molecule. At a metal, Y usually ends among several cations, of which M is only one and needn't be the nearest, so a film's different bonds can give much the same products. In a silicate X may have no second Si, so that the reaction there cuts no bridge between two Si. These reactions missed our thin check against measurements: the lowest energies of reaction were about 1.1 eV (530%) too low, the measured ones lay between our lowest and typical ones, and one of three orders was wrong. In small molecules all four functionals put such tops about 0.2 eV (15%) under CCSD(T)'s, so their agreement doesn't bound the error. A typical value is also unsure by about 0.2 eV (11 to 27%), from the choice of bonds. In films with a metal, a harder search moved values by up to 0.4 eV (about half their size), and a large molecule's typical ones by far more."], "members": [{"member": "Si–C", "note": "It's over 3 bonds. The potential found a path of this reaction's own at only 15 of 24 random bonds.", "r²SCAN+rVV10": 2.61, "r²SCAN": 2.97, "rev-vdW-DF2": 2.52, "PBE0-D3(BJ)": 2.49}, {"member": "Si–CH₃", "note": "It's over 3 bonds.", "r²SCAN+rVV10": 2.02, "r²SCAN": 2.35, "rev-vdW-DF2": 1.96, "PBE0-D3(BJ)": 1.97}, {"member": "Si–H", "note": "It's over 3 bonds.", "r²SCAN+rVV10": 1.79, "r²SCAN": 2.11, "rev-vdW-DF2": 1.71, "PBE0-D3(BJ)": 1.78}, {"member": "Si–N", "note": "It's over 3 bonds. The potential found a path of this reaction's own at only 8 of 24 random bonds. M and X stay bonded at 1 of them. A doubt at one of them: With the gas taken from the path's start, the film relaxes to a form 0.56 eV over its first, so energies over the bare film may be too high by as much, and the barrier off by as much.", "r²SCAN+rVV10": 1.57, "r²SCAN": 1.9, "rev-vdW-DF2": 1.53, "PBE0-D3(BJ)": 1.45}], "agreement": {"margin": 0.1, "all methods": {"on_each_member's_sign": {"agree": 4, "disagree": 0}, "on_each_pair's_order": {"agree": 6, "disagree": 0}}, "r²SCAN against r²SCAN+rVV10": {"on_each_member's_sign": {"agree": 4, "disagree": 0}, "on_each_pair's_order": {"agree": 6, "disagree": 0}, "mean_difference": 0.335, "mean_absolute_difference_as_percent_of_the_mean_size": 16.8, "mean_absolute_difference_in_changes_between_members_as_percent_of_their_mean_size": 3.6}, "rev-vdW-DF2 against r²SCAN+rVV10": {"on_each_member's_sign": {"agree": 4, "disagree": 0}, "on_each_pair's_order": {"agree": 6, "disagree": 0}, "mean_difference": -0.0675, "mean_absolute_difference_as_percent_of_the_mean_size": 3.4, "mean_absolute_difference_in_changes_between_members_as_percent_of_their_mean_size": 5.1}, "PBE0-D3(BJ) against r²SCAN+rVV10": {"on_each_member's_sign": {"agree": 4, "disagree": 0}, "on_each_pair's_order": {"agree": 6, "disagree": 0}, "mean_difference": -0.075, "mean_absolute_difference_as_percent_of_the_mean_size": 3.8, "mean_absolute_difference_in_changes_between_members_as_percent_of_their_mean_size": 11.9}}}, {"quantity": "a typical barrier, in eV", "methods_and_checks": ["Plane-wave PAW DFT in VASP 6.6.1, at Γ, in periodic amorphous cells with no surface, which a learned potential quenched or annealed and DFT relaxed. The learned potential PET-MAD searched the bonds, and r²SCAN+rVV10 repeated a few. The other methods are single points at its structures. A molecule H–Y splits across a bond M–X, to give M–Y and X–H. It reacts, with no second one to help it, and energies have no zero-point term. A top is a path's highest saddle, and its barrier counts from the lowest minimum found before it, inside the film. A lowest value is among the few bonds that DFT repeated, and a typical one is a mean over about three near the potential's median. Energies over the free gas include the strain of making room in a cell of fixed volume, which a surface would spare, and which can outweigh the bonds' own energies in a dense film or for a large molecule. At a metal, Y usually ends among several cations, of which M is only one and needn't be the nearest, so a film's different bonds can give much the same products. In a silicate X may have no second Si, so that the reaction there cuts no bridge between two Si. These reactions missed our thin check against measurements: the lowest energies of reaction were about 1.1 eV (530%) too low, the measured ones lay between our lowest and typical ones, and one of three orders was wrong. In small molecules all four functionals put such tops about 0.2 eV (15%) under CCSD(T)'s, so their agreement doesn't bound the error. A typical value is also unsure by about 0.2 eV (11 to 27%), from the choice of bonds. In films with a metal, a harder search moved values by up to 0.4 eV (about half their size), and a large molecule's typical ones by far more."], "members": [{"member": "Si–C", "note": "It's over 3 bonds. The potential found a path of this reaction's own at only 15 of 24 random bonds.", "r²SCAN+rVV10": 2.15, "r²SCAN": 2.16, "rev-vdW-DF2": 2.05, "PBE0-D3(BJ)": 2.16}, {"member": "Si–CH₃", "note": "It's over 3 bonds.", "r²SCAN+rVV10": 2.35, "r²SCAN": 2.38, "rev-vdW-DF2": 2.26, "PBE0-D3(BJ)": 2.36}, {"member": "Si–H", "note": "It's over 3 bonds.", "r²SCAN+rVV10": 2.18, "r²SCAN": 2.21, "rev-vdW-DF2": 2.09, "PBE0-D3(BJ)": 2.23}, {"member": "Si–N", "note": "It's over 3 bonds. The potential found a path of this reaction's own at only 8 of 24 random bonds. M and X stay bonded at 1 of them. A doubt at one of them: With the gas taken from the path's start, the film relaxes to a form 0.56 eV over its first, so energies over the bare film may be too high by as much, and the barrier off by as much.", "r²SCAN+rVV10": 1.91, "r²SCAN": 1.93, "rev-vdW-DF2": 1.85, "PBE0-D3(BJ)": 1.87}], "agreement": {"margin": 0.1, "all methods": {"on_each_member's_sign": {"agree": 4, "disagree": 0}, "on_each_pair's_order": {"agree": 5, "disagree": 0, "too_close_to_tell": 1}}, "r²SCAN against r²SCAN+rVV10": {"on_each_member's_sign": {"agree": 4, "disagree": 0}, "on_each_pair's_order": {"agree": 5, "disagree": 0, "too_close_to_tell": 1}, "mean_difference": 0.0225, "mean_absolute_difference_as_percent_of_the_mean_size": 1.0, "mean_absolute_difference_in_changes_between_members_as_percent_of_their_mean_size": 5.2}, "rev-vdW-DF2 against r²SCAN+rVV10": {"on_each_member's_sign": {"agree": 4, "disagree": 0}, "on_each_pair's_order": {"agree": 5, "disagree": 0, "too_close_to_tell": 1}, "mean_difference": -0.085, "mean_absolute_difference_as_percent_of_the_mean_size": 4.0, "mean_absolute_difference_in_changes_between_members_as_percent_of_their_mean_size": 8.9}, "PBE0-D3(BJ) against r²SCAN+rVV10": {"on_each_member's_sign": {"agree": 4, "disagree": 0}, "on_each_pair's_order": {"agree": 5, "disagree": 0, "too_close_to_tell": 1}, "mean_difference": 0.0075, "mean_absolute_difference_as_percent_of_the_mean_size": 1.3, "mean_absolute_difference_in_changes_between_members_as_percent_of_their_mean_size": 20.0}}}, {"quantity": "a typical energy of reaction, in eV", "methods_and_checks": ["Plane-wave PAW DFT in VASP 6.6.1, at Γ, in periodic amorphous cells with no surface, which a learned potential quenched or annealed and DFT relaxed. The learned potential PET-MAD searched the bonds, and r²SCAN+rVV10 repeated a few. The other methods are single points at its structures. A molecule H–Y splits across a bond M–X, to give M–Y and X–H. It reacts, with no second one to help it, and energies have no zero-point term. A top is a path's highest saddle, and its barrier counts from the lowest minimum found before it, inside the film. A lowest value is among the few bonds that DFT repeated, and a typical one is a mean over about three near the potential's median. Energies over the free gas include the strain of making room in a cell of fixed volume, which a surface would spare, and which can outweigh the bonds' own energies in a dense film or for a large molecule. At a metal, Y usually ends among several cations, of which M is only one and needn't be the nearest, so a film's different bonds can give much the same products. In a silicate X may have no second Si, so that the reaction there cuts no bridge between two Si. These reactions missed our thin check against measurements: the lowest energies of reaction were about 1.1 eV (530%) too low, the measured ones lay between our lowest and typical ones, and one of three orders was wrong. In small molecules all four functionals put such tops about 0.2 eV (15%) under CCSD(T)'s, so their agreement doesn't bound the error. A typical value is also unsure by about 0.2 eV (11 to 27%), from the choice of bonds. In films with a metal, a harder search moved values by up to 0.4 eV (about half their size), and a large molecule's typical ones by far more."], "members": [{"member": "Si–C", "note": "It's over 3 bonds. The potential found a path of this reaction's own at only 15 of 24 random bonds.", "r²SCAN+rVV10": 1.34, "r²SCAN": 1.68, "rev-vdW-DF2": 1.33, "PBE0-D3(BJ)": 1.15}, {"member": "Si–CH₃", "note": "It's over 3 bonds.", "r²SCAN+rVV10": -0.84, "r²SCAN": -0.8, "rev-vdW-DF2": -0.82, "PBE0-D3(BJ)": -0.88}, {"member": "Si–H", "note": "It's over 3 bonds.", "r²SCAN+rVV10": -0.36, "r²SCAN": -0.13, "rev-vdW-DF2": -0.36, "PBE0-D3(BJ)": -0.43}, {"member": "Si–N", "note": "It's over 3 bonds. The potential found a path of this reaction's own at only 8 of 24 random bonds. M and X stay bonded at 1 of them. A doubt at one of them: With the gas taken from the path's start, the film relaxes to a form 0.56 eV over its first, so energies over the bare film may be too high by as much, and the barrier off by as much.", "r²SCAN+rVV10": 0.43, "r²SCAN": 0.75, "rev-vdW-DF2": 0.51, "PBE0-D3(BJ)": 0.29}], "agreement": {"margin": 0.1, "all methods": {"on_each_member's_sign": {"agree": 4, "disagree": 0}, "on_each_pair's_order": {"agree": 6, "disagree": 0}}, "r²SCAN against r²SCAN+rVV10": {"on_each_member's_sign": {"agree": 4, "disagree": 0}, "on_each_pair's_order": {"agree": 6, "disagree": 0}, "mean_difference": 0.232, "mean_absolute_difference_as_percent_of_the_mean_size": 31.3, "mean_absolute_difference_in_changes_between_members_as_percent_of_their_mean_size": 13.5}, "rev-vdW-DF2 against r²SCAN+rVV10": {"on_each_member's_sign": {"agree": 4, "disagree": 0}, "on_each_pair's_order": {"agree": 6, "disagree": 0}, "mean_difference": 0.0225, "mean_absolute_difference_as_percent_of_the_mean_size": 3.7, "mean_absolute_difference_in_changes_between_members_as_percent_of_their_mean_size": 4.0}, "PBE0-D3(BJ) against r²SCAN+rVV10": {"on_each_member's_sign": {"agree": 4, "disagree": 0}, "on_each_pair's_order": {"agree": 6, "disagree": 0}, "mean_difference": -0.11, "mean_absolute_difference_as_percent_of_the_mean_size": 14.8, "mean_absolute_difference_in_changes_between_members_as_percent_of_their_mean_size": 7.1}}}]}